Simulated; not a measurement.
{"formula": "SnTe", "space_group": "Fm-3m", "property": "relaxed structure and ground state", "method": {"name": "MS2", "program": "VASP 6.6.1", "in_general": "The crystal is relaxed with density functional theory in VASP, a plane-wave PAW code, using MS2, a meta-GGA functional, with spin. DFT starts from a learned potential's guess (PET-MAD or PET-OMat) where that lies near the starting structure, and from the starting structure too where the guess goes far. A few collinear magnetic orders are tried wherever a moment survives, and the relaxation keeps the starting symmetry unless such an order lowers it. All this is at 0 K, for perfectly ordered crystals, without zero-point energy, spin–orbit coupling, a Hubbard U or long-range dispersion forces. VASP gives the energies, forces and stresses, and our own optimiser moves the atoms and the cell, with the stress corrected for the finite cutoff. In our tests, runs on one structure settled in states up to 0.17 eV per atom apart, and volumes were up to 8% too small."}, "values": {"volume_Å3_per_atom": 30.93, "density_g_per_cm3": 6.61, "formation_energy_eV_per_atom": -0.254, "band_gap_eV": 0.0, "magnetic_order": "none"}, "structure": {"cell": {"a": 6.278}, "sites": [["Sn", "4a", 0, 0, 0], ["Te", "4b", 0.5, 0.5, 0.5]], "relaxed_in": "MS2", "starting_structure": "a measured one from the Crystallography Open Database", "before_relaxation": {"space_group": "Fm-3m", "cell": {"a": 6.32}, "sites": [["Sn", "4a", 0, 0, 0], ["Te", "4b", 0.5, 0.5, 0.5]]}}, "measured": ["Measured at an unlisted temperature: a = 6.320 Å (Russian Journal of Inorganic Chemistry 31, 729, 1986; COD 4031692). The relaxed volume is 2.0% smaller."], "notes_on_the_results": {"notes": ["Relaxed SnTe: space group Fm-3m, 2 atoms in the primitive cell, 30.93 Å³ per atom, 6.61 g/cm³", "Neighbours: Sn has 6 Te at 3.14 Å [SnTe₆ octahedron]. Te has 6 Sn at 3.14 Å.", "Formation energy: −0.254 eV per atom, from white Sn (space group I4_1/amd; MS2 puts this form 43 meV per atom lower than grey Sn) and trigonal Te (space group P3_121).", "Magnetism: no moments survive from a start with parallel spins.", "Band gap (MS2): none, or under 0.05 eV, as the valence and conduction bands touch or nearly do. They are at most 0.03 eV apart, and the search goes no further. The density of states at the Fermi level, averaged over about 0.1 eV, is under 0.02 per eV per atom."]}, "run_times": {"this_calculation": ["VASP, MS2 single point, 2 runs (2 atoms): 33 s (7×7×7 k-mesh) and 2.8 min (4×4×4 k-mesh, spin-polarised, light settings) on 4 vCPUs.", "The learned potential PET-OMat, finite-difference Hessian to precondition DFT's relaxation (2 atoms): 11 s on 4 vCPUs (AMD EPYC).", "VASP, MS2 relaxation (2 atoms, 9×9×9 k-mesh, 3 steps): 2.2 min on 4 vCPUs (AMD EPYC).", "VASP, MS2 single point with band energies (2 atoms, 7×7×7 k-mesh, bands at 436 k-points): 8.3 min on 4 vCPUs (AMD EPYC).", "Together these used 56 vCPU-minutes."]}}